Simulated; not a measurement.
{"formula": "LiRuCl2F4", "space_group": "P-42_1m", "property": "magnetic ordering temperature, exchange couplings and magnons", "method": {"name": "r²SCAN+rVV10 fit to collinear orders' energies, with a classical Monte Carlo", "program": "The DFT code and UppASD 6.0.2", "known_error": "On insulators in our tests, it came within a quarter of the measured ordering temperature for 8 of 17, and was mostly too high."}, "notes": ["The couplings are from the energies of collinear orders, with the relaxed crystal held. 11 runs were made, in cells of up to 32 atoms. The k-meshes have 24 to 75 points.", "The Curie–Weiss temperature is much rougher than an ordering temperature, and can have the wrong sign where couplings compete.", "A coupling's neighbours are the number of such pairs that an atom of its first site has, on average.", "With the same couplings, quantum spins S would have mean-field and Curie–Weiss temperatures (S + 1)/S times as large as these classical ones.", "The remaining notes are on the crystal's structure and ground state.", "Without a U, the gap in r²SCAN+rVV10 of a compound with moments on an open d shell can be several times too narrow.", "r²SCAN+rVV10 can choose the wrong magnetic order, or give one to a crystal that really has none."], "caution": "Some of these results are doubtful; see the notes after them.", "structure": {"cell": {"a": 4.833, "c": 10.116}, "sites": [["Li", "2c", 0, 0.5, 0.0811], ["Ru", "2c", 0, 0.5, 0.7795], ["Cl", "4e", 0.2315, 0.7315, 0.6272], ["F", "4e", 0.1896, 0.6896, 0.9234], ["F", "4e", 0.225, 0.725, 0.2051]], "relaxed_in": "r²SCAN+rVV10", "starting_structure": "a calculated one, made by putting other elements into a structure from the Materials Project or the Crystallography Open Database and relaxing it with the learned potential PET-OMat"}, "values": {"neel_temperature_K": 60, "mean_field_temperature_K": 145, "curie_weiss_temperature_K": -145, "model_keeps_the_order": true, "magnon_bandwidth_meV": 27, "fastest_magnon_speed_km_per_s": 14, "mean_spins_with_what_they_induce_μB": {"Ru": 3.0}, "chief_couplings": [{"pair": "Ru–Ru", "distance_Å": 4.83, "neighbours": 4, "spins": "opposed", "J_meV": -9.8}, {"pair": "Ru–Ru", "distance_Å": 6.61, "neighbours": 4, "spins": "half opposed", "J_meV": 0.9}, {"pair": "Ru–Ru", "distance_Å": 6.83, "neighbours": 2, "spins": "parallel", "J_meV": -1.0}]}, "ground_state": {"method": "r²SCAN+rVV10", "program": "dft", "energy_above_hull_meV_per_atom": 1, "magnetic_order": "antiferromagnetic"}, "notes_on_the_results": {"notes": ["They are fitted to E = −Σ J e·e over pairs of unit vectors, so a positive J favours parallel spins. There are 4 couplings, out to 6.8 Å, which take in those of longer bonds. Of the couplings, 1 is too small to tell from none, and taken as none. The fit has no separate term for one bond within that reach, at 6.83 Å, so its coupling is either missing or taken in by others. The fit misses the energies by 0.02 meV per spin, where those energies span 41 meV per spin.", "All of one atom's couplings add up to: Ru +37.4 meV. In such a sum each counts as positive where it favours this order. In the model, parallel spins lie 37 meV per spin above this order, with the structure held.", "In the model this order is stable against every small turn, so no spiral, canting or other order lies lower.", "In one direction its order has next to no stiffness, since its layers or chains are hardly coupled or since couplings cancel, and a lone layer or chain of such spins never quite orders. So the Monte Carlo's figure is only an estimate: the temperature at which the order spreads across the finite sample that was simulated, or across one of its layers. Whether and where the real crystal orders would depend on its anisotropy and on quantum fluctuations, which are left out.", "The magnons are from linear spin-wave theory without anisotropy. The lowest branch's long waves travel at up to 12 km/s. Another branch, with little or no gap, reaches 14 km/s, by the same theory in our own scripts. The second is taken as the magnons' speed.", "The remaining notes are on the crystal's structure and ground state.", "The ground state leaves out spin–orbit coupling, which is strong on Ru, and can change or remove the moments, and with them the order and any gap."]}, "run_times": {"this_property": ["r²SCAN+rVV10 single point, 9 runs (32 atoms, spin-polarised): from 6 s (32 k-points) to 26 s (36 k-points) on 16 vCPUs, summing to 1.9 min.", "r²SCAN+rVV10 single point, 2 runs (16 atoms, 75 k-points, spin-polarised): 30 to 40 s each on 4 vCPUs (Intel Xeon).", "UppASD, classical Heisenberg Monte Carlo temperature scan with the model's ground state and spin waves (4 spins and 20 couplings per cell, supercells of some thousands of spins): 31 s on 16 vCPUs (Intel Xeon).", "Together these used 44 vCPU-minutes."]}}